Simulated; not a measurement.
{"formula": "ZrTi4Co5", "space_group": "P4/mmm", "property": "optical response and colour of a metal", "method": {"name": "r²SCAN", "program": "dft", "known_error": "In our tests on 21 metals, its reflectance near 633 nm missed the measured one by 4 percentage points in the median, but by 19 to 28 in copper, TiN and AuAl₂, and in an earlier test by 38 in VN."}, "notes": ["The spectrum is that of independent particles, without local fields or spin–orbit coupling. The free electrons' damping isn't calculated, but taken as 0.1 eV. The transitions between bands are smeared by 0.1 eV, and their lifetimes, which would smooth peaks and dips, are left out.", "A reflectance is a flat surface's at normal incidence, and the colour is that of its mirror reflection in daylight. They and ε are means over polarisations. The film is free-standing and has that mean ε, and the sunlight is AM1.5G. The sphere is far smaller than the wavelength, and a value for a range is a mean over photon energy.", "These are the figures of the magnetic order that is given, and can change much with that order. The plasma energy and colour can be far off if the moments are false.", "The lowest plasmon is taken as the first energy at which ε₁ rises through zero with an ε₂ under 2, or under 5 if that zero is sharp. The strongest peak of energy loss can lie far higher. Over 8 eV ε₁ often grazes zero, so the plasmon can be many eV wide, and another zero could have counted. Its energy hasn't been tested against measurement.", "The remaining notes are on the crystal's structure and ground state.", "r²SCAN puts the magnetic metals Cr, Fe and Co too low in energy beside many of their compounds, so one that has been made can seem unstable, most of all where that element is among its competing phases.", "r²SCAN can give a metal moments that are too large, or that the real one lacks, and can choose the wrong order."], "caution": "The crystal's structure or ground state is in some doubt; see the notes after the results.", "values": {"unscreened_plasma_energy_of_free_electrons_eV": 4.0, "least_unscreened_plasma_energy_over_polarisations_eV": 2.98, "polarisation_of_plasmon_and_onset": "across c", "lowest_plasmon_eV": 16.1, "interband_onset_eV": null, "reflectance_percent": {"450 nm": 54, "550 nm": 49, "633 nm": 48, "650 nm": 48}, "permittivity_at_633_nm": {"ε1": 12, "ε2": 19}, "interband_ε2": {"0.5 eV": 44, "0.75 eV": 27, "1 eV": 13, "1.25 eV": 11, "1.5 eV": 15, "2 eV": 20, "3 eV": 26, "5 eV": 9.6}, "colour_CIELAB": {"L*": 75, "a*": 2, "b*": -4, "C*": 5}, "sunlight_absorbed_by_an_opaque_piece_percent": 48, "daylight_through_a_10_nm_film_percent": 21, "width_of_hyperbolic_range_eV": 0.0, "absorption_of_a_small_sphere_in_water_um2_per_um3": {"400 to 700 nm": 8.4, "700 to 1350 nm": 6.3}, "mean_interband_ε2_from_800_to_2500_nm": 19}, "structure": {"cell": {"a": 3.022, "c": 15.266}, "sites": [["Zr", "1a", 0, 0, 0], ["Ti", "2g", 0, 0, 0.208], ["Ti", "2g", 0, 0, 0.4028], ["Co", "1d", 0.5, 0.5, 0.5], ["Co", "2h", 0.5, 0.5, 0.1158], ["Co", "2h", 0.5, 0.5, 0.3061]], "relaxed_in": "r²SCAN", "starting_structure": "a calculated one from the Alexandria database"}, "ground_state": {"method": "r²SCAN", "program": "dft", "energy_above_hull_meV_per_atom": 17, "magnetic_order": "ferromagnetic", "kind_of_order_is_decided_in_this_method": false}, "notes_on_the_results": {"notes": ["The free electrons' plasma energy is 4.00 eV (4.4 across c and 3.0 along c). The plasmon is given for light polarised across c, where the crystal conducts best. That polarisation's ε₁ first rises through zero at 1.14 eV, but with an ε₂ of 11 that is too damped to count as a plasmon. The lowest zero that is sharp, or has little loss, is the plasmon at 16.10 eV.", "Up to 8 eV, the mean ε₂ of the transitions between bands has a local peak of 26 at 3.0 eV. For light polarised across c, the ε₂ of the transitions between bands is already over 1 at 0.3 eV, the lowest energy that is looked at, so no onset is given. A clear window, in which it stays under 1 just above the plasmon, is looked for only where the plasmon lies under 5 eV.", "Between 0.5 and 5 eV, a small sphere of it in water absorbs with its most prominent peak at 1.12 eV, where its cross-section for each volume is 9.5 μm² per μm³ and ε is −1.4 + 12i for the polarisation that absorbs most. By 5 eV that cross-section has risen further, to 55. The sphere's plasmon needs ε₁ near −3.5 and a small ε₂.", "The remaining notes are on the crystal's structure and ground state.", "The magnetic order is undecided, since the lowest states are too close to rank with confidence."]}, "run_times": {"this_property": ["r²SCAN single point with independent-particle optics (10 atoms, 676 k-points, 94 empty bands, k·p interpolation between the k-points, spin-polarised): 57 min on 16 vCPUs (AMD EPYC)."]}}